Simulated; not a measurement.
{"material": "amorphous In₆₉Ge₁₇Al₁₄ oxide", "family": "amorphous oxide semiconductors", "design": {"base": "In", "second": "Ge", "second_percent": 17, "third": "Al", "third_percent": 14, "fourth": null, "fourth_percent": 0}, "nominal_atomic_percent": {"Al": 5.42, "Ge": 6.58, "In": 26.69, "O": 61.32}, "method": "One cell of this glass, which learned potentials quenched from the melt and DFT then relaxed. One cell's values scatter about the glass's. Springs kept the hot anions from pairing. So fast a quench leaves more disorder than a real glass has, and the composition may really crystallise or unmix. VASP then calculated the cells in r²SCAN+rVV10 at one k-point, without spin. A cell counts as relaxed if no force is over 0.15 eV/Å. A learned potential proposes how the ions follow a strain or a field, and directions in which it slides are pinned. That can leave one cell's modulus a fifth too high. The moduli are Voigt's averages, an upper bound. Neighbours are counted within 1.32 times the cation's usual distance to its three nearest anions, and their means are over the cations. The mean bond length averages each kind of bond's median. The formation energy is from the elements' crystals and molecules, whose runs had their own cutoff and k-meshes, with no correction. The electrons' responses are plain r²SCAN's. The spectrum is of independent electrons on a finer mesh, with the empty bands raised by HSE06's shift. Tauc's line is fitted where α is 30,000 to 200,000 per cm, and no gap is given where it ends well below the cells' lowest transitions. The index is at 633 nm, from ε∞ in a finite field, with that spectrum's dispersion.", "check_against_measurements": {"summary": "Against measurements on dense films and bulk glasses of oxides and oxynitrides, this method's mean error, and its root-mean-square error in a change, were: density 1% low and 5% (45 cases); Young's modulus 18% low and 21% (29 cases); index 1% high and 3% (34 cases); dielectric constant κ 3% low and 37% (76 cases); Tauc gap 13% low and 23% (31 cases, and 1 with no value). Over amorphous materials of all sorts, they were 1% high and 2% for 50 bond lengths, and 1% high and 13% for 53 coordination numbers. No formation energy or thermal conductivity was compared.", "properties": {"density": {"bar": "met", "least_change_taken_as_resolved": "12%"}, "Young's modulus": {"bar": "missed, with an error in a change of 21% (23% among films), against a bar of 11% and 64% for predicting no change", "least_change_taken_as_resolved": "26%"}, "refractive index": {"bar": "missed, with an error in a change of 4.1% among films, against a bar of 3.5% and 19% for predicting no change", "least_change_taken_as_resolved": "7%"}, "dielectric constant κ": {"bar": "missed, with an error in a change of 37% (45% among films), against a bar of 15% and 90% for predicting no change", "least_change_taken_as_resolved": "57%"}, "mean bond length": {"bar": "missed, with an error in a change of 2.7% among films, against a bar of 2% and 22% for predicting no change", "least_change_taken_as_resolved": "4%"}, "mean coordination number": {"bar": "missed, with an error in a change of 13% (15% among films), against a bar of 10% and 69% for predicting no change", "least_change_taken_as_resolved": "17%"}}}, "atoms_in_the_cell": {"Al": 5, "Ge": 7, "In": 27, "O": 62}, "density_g_per_cm3": 6.074, "youngs_modulus_gpa": 97.828, "mean_coordination": 5.231, "mean_bond_length_angstrom": 2.056, "formation_energy_ev_per_atom": -1.959, "static_dielectric_constant": 14.002, "refractive_index": 2.006, "bulk_modulus_gpa": 87.323, "shear_modulus_gpa": 37.246, "electronic_dielectric_constant": 3.841, "hse06_gap_between_levels_at_gamma_ev": 2.56, "failures": [], "structure_from_the_learned_potential": {"cubic_cell_side_angstrom": 10.897, "positions_angstrom": {"Al": [[7.193, 0.709, 0.529], [4.487, 10.007, 5.153], [7.255, 8.993, 5.657], [0.543, 9.167, 1.077], [9.99, 1.163, 1.701]], "Ge": [[1.814, 2.566, 0.781], [3.592, 6.508, 8.668], [0.483, 0.119, 9.915], [2.914, 3.466, 8.656], [9.296, 5.026, 10.811], [0.129, 5.859, 5.168], [6.449, 5.946, 4.839]], "In": [[3.235, 6.922, 5.369], [0.862, 5.724, 2.182], [4.863, 1.673, 2.876], [3.243, 2.475, 5.8], [8.814, 7.115, 2.809], [8.539, 6.715, 7.622], [0.499, 1.191, 6.933], [10.432, 9.36, 4.164], [3.968, 4.808, 2.777], [3.768, 10.764, 0.146], [7.945, 0.766, 3.877], [5.947, 4.51, 7.678], [1.995, 0.393, 3.248], [0.632, 7.299, 9.289], [10.743, 2.633, 4.163], [3.145, 9.771, 7.69], [3.313, 7.429, 1.079], [6.219, 0.894, 6.519], [8.667, 2.457, 8.945], [6.168, 6.325, 10.82], [6.322, 9.256, 8.771], [8.395, 3.696, 5.995], [8.664, 8.536, 10.771], [5.425, 3.032, 10.757], [9.949, 9.56, 7.604], [7.727, 3.815, 2.279], [6.096, 9.05, 2.378]], "O": [[0.979, 1.839, 10.312], [1.786, 10.038, 10.89], [2.603, 6.492, 3.002], [8.618, 2.94, 3.94], [9.47, 5.522, 5.858], [4.484, 6.219, 7.2], [10.084, 2.545, 6.181], [4.507, 10.275, 9.17], [3.942, 10.837, 3.664], [1.503, 1.523, 4.925], [4.324, 9.171, 1.366], [5.635, 3.472, 1.958], [7.27, 7.66, 1.346], [7.447, 10.174, 10.335], [7.03, 1.925, 10.056], [9.901, 8.387, 1.542], [5.296, 4.759, 9.624], [7.599, 4.759, 0.357], [7.265, 2.416, 7.347], [5.71, 9.657, 6.758], [7.472, 5.644, 3.431], [0.083, 10.195, 5.97], [6.422, 4.385, 5.623], [0.473, 2.224, 2.064], [1.284, 7.413, 0.554], [8.004, 4.756, 8.017], [5.396, 1.031, 0.851], [9.787, 5.271, 1.638], [8.487, 8.647, 4.249], [10.515, 9.191, 9.664], [9.958, 3.676, 9.994], [9.983, 0.53, 3.389], [4.053, 0.576, 6.297], [8.443, 1.908, 1.347], [4.819, 6.166, 4.285], [10.416, 10.791, 0.612], [8.057, 8.853, 7.404], [1.454, 10.791, 8.328], [3.367, 2.668, 10.176], [3.626, 3.121, 3.906], [10.762, 7.114, 3.898], [4.381, 7.342, 9.988], [10.47, 7.486, 7.497], [4.286, 3.256, 7.509], [5.846, 9.099, 4.396], [1.829, 2.772, 7.46], [0.507, 4.57, 3.981], [2.896, 1.364, 1.567], [10.001, 0.744, 8.666], [1.592, 5.984, 6.072], [1.112, 9.538, 2.751], [7.298, 10.688, 2.129], [3.191, 8.943, 5.727], [7.225, 7.463, 9.411], [2.414, 7.809, 8.324], [6.139, 1.588, 4.494], [9.666, 6.543, 10.022], [2.174, 4.222, 1.275], [7.895, 10.747, 5.715], [2.458, 5.161, 9.039], [7.027, 7.127, 5.963], [4.806, 6.075, 1.426]]}}, "structure_relaxed_by_dft": {"cubic_cell_side_angstrom": 10.899, "positions_angstrom": {"Al": [[7.185, 0.705, 0.526], [4.495, 9.996, 5.151], [7.236, 8.969, 5.675], [0.553, 9.161, 1.095], [9.983, 1.142, 1.706]], "Ge": [[1.795, 2.571, 0.791], [3.602, 6.536, 8.633], [0.472, 0.106, 9.913], [2.915, 3.485, 8.664], [9.323, 5.038, 10.808], [0.128, 5.862, 5.193], [6.456, 5.927, 4.828]], "In": [[3.217, 6.932, 5.283], [0.863, 5.758, 2.198], [4.894, 1.671, 2.891], [3.257, 2.48, 5.806], [8.81, 7.129, 2.82], [8.555, 6.697, 7.625], [0.518, 1.215, 6.95], [10.451, 9.358, 4.192], [3.964, 4.798, 2.751], [3.748, 10.798, 0.134], [7.955, 0.737, 3.922], [5.949, 4.51, 7.675], [2.02, 0.378, 3.264], [0.624, 7.335, 9.248], [10.761, 2.633, 4.151], [3.135, 9.797, 7.67], [3.312, 7.452, 1.031], [6.208, 0.877, 6.574], [8.668, 2.481, 8.967], [6.178, 6.31, 10.824], [6.26, 9.197, 8.801], [8.404, 3.671, 5.99], [8.663, 8.543, 10.773], [5.422, 3.032, 10.764], [9.865, 9.607, 7.584], [7.759, 3.805, 2.268], [6.086, 9.067, 2.375]], "O": [[0.97, 1.823, 10.322], [1.783, 10.026, 10.895], [2.615, 6.525, 3.009], [8.622, 2.914, 3.935], [9.466, 5.508, 5.874], [4.484, 6.21, 7.163], [10.104, 2.548, 6.168], [4.497, 10.305, 9.163], [3.972, 10.822, 3.652], [1.522, 1.526, 4.929], [4.333, 9.183, 1.326], [5.657, 3.475, 1.966], [7.261, 7.658, 1.359], [7.41, 10.156, 10.346], [7.024, 1.922, 10.055], [9.906, 8.378, 1.541], [5.301, 4.754, 9.624], [7.62, 4.757, 0.348], [7.273, 2.408, 7.356], [5.678, 9.636, 6.762], [7.499, 5.627, 3.43], [0.081, 10.222, 5.99], [6.437, 4.369, 5.626], [0.445, 2.23, 2.057], [1.28, 7.419, 0.548], [8.009, 4.738, 8.043], [5.392, 1.036, 0.854], [9.795, 5.279, 1.642], [8.49, 8.664, 4.267], [10.502, 9.213, 9.627], [9.996, 3.681, 10.002], [9.986, 0.508, 3.393], [4.041, 0.566, 6.297], [8.449, 1.899, 1.325], [4.831, 6.141, 4.258], [10.414, 10.768, 0.623], [8.004, 8.825, 7.426], [1.484, 10.841, 8.344], [3.352, 2.683, 10.195], [3.655, 3.124, 3.913], [10.762, 7.125, 3.917], [4.437, 7.384, 9.931], [10.461, 7.527, 7.456], [4.301, 3.234, 7.53], [5.849, 9.077, 4.401], [1.822, 2.822, 7.455], [0.497, 4.581, 3.983], [2.889, 1.372, 1.586], [9.989, 0.757, 8.67], [1.61, 5.988, 6.077], [1.122, 9.53, 2.766], [7.285, 10.712, 2.149], [3.176, 8.942, 5.706], [7.248, 7.44, 9.428], [2.419, 7.844, 8.325], [6.135, 1.542, 4.539], [9.687, 6.555, 10.006], [2.157, 4.232, 1.299], [7.895, 10.726, 5.767], [2.471, 5.191, 9.041], [7.034, 7.105, 5.961], [4.758, 6.053, 1.365]]}}, "run_times": ["melt and quench on the learned potential PET-MAD-S 1.6 (with VASP's single points, to correct its pressure), 6 runs (98 to 101 atoms): 1,580 to 3,876 s each on 16 vCPUs (AMD EPYC, Intel Xeon).", "r²SCAN+rVV10 relaxation in VASP, 6 runs (98 to 101 atoms): 1,127 to 14,041 s each on 16 vCPUs (AMD EPYC).", "r²SCAN response to a field in VASP, 4 runs (98 to 101 atoms): 1,077 to 1,675 s each on 16 vCPUs (AMD EPYC, Intel Xeon).", "r²SCAN+rVV10 force constants in VASP, 4 runs (98 to 101 atoms): 1,762 to 1,874 s each on 16 vCPUs (AMD EPYC, Intel Xeon).", "r²SCAN+rVV10 elastic constants in VASP, 6 runs (98 to 101 atoms): 2,148 to 3,139 s each on 16 vCPUs (AMD EPYC, Intel Xeon).", "HSE06 levels in VASP, 4 runs (98 to 101 atoms): 99 to 490 s each on 16 vCPUs (AMD EPYC).", "r²SCAN optical spectrum in VASP, 4 runs (98 to 101 atoms): 1,003 to 2,238 s each on 16 vCPUs (AMD EPYC, Intel Xeon)."]}